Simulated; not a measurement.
{"formula": "GeS2", "space_group": "I4_1/acd", "property": "point defect", "of": {"defect": "Cl on S's site", "site": ["S", "16d", 0, 0.25, 0.0137]}, "method": {"name": "HSE06 supercell at one k-point, with the atoms held where r²SCAN+rVV10 left them after a search in PBEsol, and corrected for its size", "program": "VASP 6.6.1, with our DFT code for the band gap and the permittivities, and pydefect 0.10.1 for the correction", "known_error": "Twenty donors' levels were 0.13 eV from measured ones on average, but the eight deeper than 0.1 eV were 0.3 off and the worst 1.2."}, "notes": ["Charges from +1 to −3 were calculated, in a supercell of 48 atoms whose images lie 11.0 Å apart. There, at one mean-value k-point, away from Γ, VASP relaxed 20 defect structures with PBEsol, and then, with r²SCAN+rVV10, the best at each charge that the defect held. A relaxation stops, often at its first step in the second functional, once it is predicted to gain under 4 meV more in the first or 8 meV in the second, and that gain is counted. One that runs out of steps may have up to 50 meV left. The size correction (after Kumagai and Oba) uses a static permittivity of 6.4 to 6.8 by axis. Of three sites it is on the one that is lowest at a charge of +1, by 0.04 and 0.18 eV in PBEsol. Its other charges were started only there, and on another site its levels may differ.", "Only the nearest neighbours are listed, so longer bonds may be left out.", "The remaining notes are on the crystal's structure and ground state.", "The gap in r²SCAN+rVV10 is typically 20 to 30% too narrow, by our tests."], "caution": "Some of these results are doubtful; see the notes after them.", "values": {"host_band_gap_eV": 3.36, "stable_charges": [1, 0, -1], "transition_levels": [{"charges": "+1/0", "above_valence_band_eV": 2.06, "below_conduction_band_eV": 1.3}, {"charges": "0/-1", "above_valence_band_eV": 2.17, "below_conduction_band_eV": 1.18}]}, "structure": {"origin_choice": 2, "cell": {"a": 11.046, "c": 18.837}, "sites": [["Ge", "32g", 0.0943, 0.1247, 0.3109], ["S", "16d", 0, 0.25, 0.0137], ["S", "16e", 0.2125, 0, 0.25], ["S", "32g", 0.0307, 0.0136, 0.8759]], "relaxed_in": "r²SCAN+rVV10", "starting_structure": "a calculated one from the Materials Project"}, "ground_state": {"method": "r²SCAN+rVV10", "program": "our DFT code", "energy_above_hull_meV_per_atom": 0, "magnetic_order": "none"}, "notes_on_the_results": {"notes": ["VASP then ran HSE06 on four of the defect's structures and on the perfect cell, with the atoms held. Those are the states that were stable in r²SCAN or might become so, and the hybrid hasn't tested any other charge. The valence-band top is the perfect cell's highest level, moved by r²SCAN's step from its k-point to the true top, and the gap of 3.4 eV is HSE06's by our DFT code.", "As the Fermi level rises through the gap, the defect's charge goes from +1 to 0, then −1. (+1/0) lies 2.06 eV above the valence-band top and 1.30 eV below the conduction-band bottom. (0/−1) lies 2.17 eV above the valence-band top and 1.18 eV below the conduction-band bottom.", "Counting from the valence-band top, the study from r²SCAN+rVV10's energies, in the same gap, has (+1/0) at 1.94 eV; (0/−1) at 2.21 eV.", "At a charge of +1, it has 2 Ge at 2.37 to 2.40 Å, where S had 2 Ge at 2.23 Å. At a charge of 0, with one unpaired electron and 60% of the atoms' spin on one Ge and one S, it has 1 Ge at 2.22 Å, where S had 2 Ge at 2.23 Å (of which 1 Ge is now 2.85 Å away), and lies 0.5 Å off the site. At a charge of −1, it has 1 Ge at 2.24 Å, where S had 2 Ge at 2.23 Å (of which 1 Ge is now 3.10 Å away), and lies 0.9 Å off the site.", "The charge 0 is stable by only 0.05 eV, which is within this method's error, so it may not be stable at all. HSE06 often makes so wide a gap too narrow, by a few tenths of an eV or, in the widest, by over 2 eV, so levels may lie further from one edge or both than is given, and one just inside the true gap may be missed.", "Another form of this crystal is 2 meV per atom lower, so this one may be unstable to a distortion that this supercell can't hold."]}, "run_times": {"this_property": ["Our DFT code, r²SCAN single point (48 atoms, 2×2×2 k-mesh): 22 s on 4 vCPUs (AMD EPYC).", "Our DFT code, r²SCAN single point (48 atoms, 32 k-points): 20 s on 16 vCPUs (AMD EPYC).", "Our DFT code, r²SCAN single point with band energies, 4 runs (48 atoms): from 15 s (16 k-points, bands at 4 k-points) to 40 s (2×2×2 k-mesh, bands at 31 k-points) on 16 vCPUs (AMD EPYC), summing to 99 s.", "Our DFT code, HSE06 single point with band energies (48 atoms, 9 k-points, bands at 2 k-points): 3.8 min on 32 vCPUs (AMD EPYC).", "Our DFT code, r²SCAN DFPT Γ-point phonons, permittivity and Born charges with their ground state (48 atoms, 16 k-points, further k-points of its own for the field's response): 4.5 min on 16 vCPUs (AMD EPYC).", "pydefect, finite-size charge corrections, 24 runs: 2 to 5 s each on 4 vCPUs, summing to 64 s.", "Its runs, timed or not, include those on the perfect crystal, and the semilocal search for the defect's structures."]}}